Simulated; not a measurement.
{"formula": "PuCl3", "space_group": "R-3", "property": "magnetic ground state among collinear orders", "method": {"name": "r²SCAN+rVV10", "program": "dft", "known_error": "On compounds of Ce, Yb and the actinides in our tests, it told rightly whether a magnet has a net moment or is an antiferromagnet in 29 of 41, and gave moments to 30 of 43 that have no magnetic order."}, "notes": ["The moments are spins alone, and a site's is that within a sphere whose radius is about 0.4 of its atom's shortest bond.", "The values with spin–orbit coupling rest on a further run, with no atom moved and the spins started along c. All the others leave it out. A small change in an actinide's spin doesn't show that the coupling matters little.", "A partly filled 5f shell has several states in r²SCAN, and a calculation can end in one that is up to 0.1 eV per atom above the lowest, with another gap and another ranking of the magnetic orders.", "The moments on plutonium are the spins alone, without the orbital moment, which opposes the spin and is usually as large or larger. The real moments on plutonium, and their order, may be quite different, or they may vanish. With five 5f electrons plutonium's real moment is about 1 μB at most, and with six it is zero, so a larger spin here doesn't mean a larger real moment.", "r²SCAN puts the filled 5f levels of plutonium too high and the empty ones too low, so the real gap may be much wider than r²SCAN's, as it was by 1.5 to 2 eV in our tests of three dioxides.", "With spin–orbit coupling a gap in r²SCAN+rVV10 is usually too narrow, so it needn't be nearer the real one than the gap without."], "caution": "Some of these results are doubtful; see the notes after them.", "values": {"magnetic_order": "antiferromagnetic", "kind_of_order_is_decided_in_this_method": true, "net_moment_μB_per_formula_unit": 0.0, "site_moments_μB": {"Pu": [4.7, -4.7]}, "with_spin_orbit": {"sizes_of_spin_moments_μB": {"Pu": 4.53}}, "without_it_on_the_same_k_points": {"sizes_of_spin_moments_μB": {"Pu": 4.7}}, "list_of_orders_from_another_structure_or_filling": [{"order": "the ground state's order (spins opposed in 2/3 of the Pu–Pu pairs at 4.14 Å and none at 5.80 Å)", "energy_meV_per_magnetic_atom": -219}, {"order": "spins opposed in 2/3 of the Pu–Pu pairs at 4.14 Å and all at 5.80 Å", "energy_meV_per_magnetic_atom": -219}, {"order": "spins opposed in 1/3 of the Pu–Pu pairs at 4.14 Å and all at 5.80 Å", "energy_meV_per_magnetic_atom": -218}, {"order": "spins opposed in 1/3 of the Pu–Pu pairs at 4.14 Å and none at 5.80 Å", "energy_meV_per_magnetic_atom": -218}, {"order": "parallel spins", "energy_meV_per_magnetic_atom": 0}, {"order": "spins opposed in all of the Pu–Pu pairs at 4.14 Å and all at 5.80 Å", "energy_meV_per_magnetic_atom": 21}]}, "structure": {"cell": {"a": 7.135, "c": 17.436}, "sites": [["Pu", "6c", 0, 0, 0.1674], ["Cl", "18f", 0.0009, 0.3553, 0.5833]], "relaxed_in": "r²SCAN+rVV10", "starting_structure": "a calculated one from the Alexandria database"}, "ground_state": {"method": "r²SCAN+rVV10", "program": "dft", "energy_above_hull_meV_per_atom": 104}, "notes_on_the_results": {"notes": ["By their coarse meshes of k-points, the list's energies can be several meV off.", "The crystal lies 104 meV per atom above another structure of this formula, a measured one (COD 1536863) in space group P6_3/m.", "Spins are opposed in 2/3 of the Pu–Pu pairs at 4.12 Å and in none at 5.84 Å. The spins form alternating (110) layers, 3.6 Å apart.", "This is the lowest state found from 17 collinear starts. The list's distances and energies, per Pu, are from rougher runs with fewer k-points, on the structure to which parallel spins first relaxed. With the two compared states relaxed and with the full k-points, this state lies 3.1 meV per Pu below parallel spins. The list leaves out further states, from +0.4 up. In the list, the states at 0 and +21 are metals.", "Parallel spins gain 224 meV per Pu on leaving the crystal's symmetry, under which the electrons share a degenerate level's orbitals equally. That comes from filling some of those orbitals rather than others, together with the distortion, and mostly from the filling if the atoms hardly move. The comparison of the orders allows for it.", "Spin–orbit coupling, which the search of orders leaves out, splits an f shell's levels by itself, so the real crystal may gain nothing by distorting.", "In its magnetic order, a distortion strains the crystal by up to 0.7% and shifts atoms by up to 0.08 Å, which is averaged out in the structure that is given. Before that averaging, Pu has 6 Cl at 2.71 to 2.74 Å.", "The list is from before parallel spins gained 224 meV per Pu, so its differences hold much of that gain, and aren't couplings of the spins."]}}